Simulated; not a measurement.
{"defect": "interstitial O", "place": "5.8 Å into the amorphous Al₂O₃ from interface 1, the upper cation-terminated (001) face of InP under Al₂O₃", "stack": "Al₂O₃ on In-terminated InP(001)", "series": ["interstitial O in a stack of Al₂O₃ on In-terminated InP(001), by its depth at interface 2, the lower cation-terminated (001) face of InP under Al₂O₃"], "model": "The clean cell has 262 atoms and is 11.8 × 11.8 Å in the plane. It repeats 19 Å of InP and 13 Å of amorphous Al₂O₃, with no vacuum. The cell is a periodic stack of 19 Å of InP(001), at its own r²SCAN lattice in the plane, and 13 Å of amorphous Al₂O₃, of about 3.2 g/cm³. The channel's two faces have 34 In–O and 2 In–H bonds. The film has just enough oxygen to close every shell. The learned potentials NEP89 and PET-MAD melted the film and cooled it over about 140 ps, with restraints that kept the faces' chosen bonds, the layers and a small dipole, and kept it from crystallising. It was chosen from several such quenches for a clean gap and a weak field in the channel, in r²SCAN, as Al₂O₃ on cation-terminated In₀.₅Ga₀.₅As(001), whose elements were then changed. r²SCAN made and undid 12 defects in it, to let it settle, and relaxed its atoms and its period. A real interface has many local structures, and this is only one model. The disorder of so small a cell leaves a built-in field of about 0.5 V/nm in the film, in HSE06, which shifts its levels with depth.", "method": "Plane-wave PAW DFT in our DFT code, with waves that fade out about a cutoff of 510 eV and end at 561, the one k-point (¼, ¼, ¼) and 0.01 eV of Gaussian smearing. The meta-GGA r²SCAN and the screened hybrid HSE06 each relaxed all the atoms, at a fixed lattice. The learned potential PET-MAD, which knows no charge, relaxed 78 starts near this site and proposed 29 forms. Rough neutral single points, and then the relaxed states' orbitals, suggested which charges could be stable with the Fermi level between about -1.4 and 2.9 eV on HSE06's scale below. No charge past ±4 was tried, nor past ±2 in a cell that differs from the clean one only by an O atom or an added H. r²SCAN relaxed the likeliest forms, and some that were built by rule, with the charge 0, −1 or −2. In each charge that it held, it also relaxed any new form among the lowest two that another learned potential found from those forms and 32 or more distortions. That search had two rounds, whose starts and forms are counted together, repeats included. The second had more and other distortions, and handed up to twice as many forms to r²SCAN. HSE06 relaxed the lowest of them and further starts, with the charge 0, −1 or −2. Each charge's lowest state was then solved again, in every functional, with a free spin and a search for lower electronic states. A charge counts only if it stays at the defect. Its periodic images are removed by this study's own solution of Komsa and Pasquarello's model, with a Gaussian charge and a fitted dipole between layers of calculated permittivity, lined up at the far atoms. As a check, HSE06 relaxed each state again in a cell of twice the area, without that search. A layer's band edges are calculated apart, in the same functional on a k-mesh, and lined up by the potential at its inner atoms. They are the bulk material's, and lack a thin layer's confinement, though a monolayer's are those of the lone sheet. A crystal's have r²SCAN's shift from spin–orbit coupling, which nothing else has, and a glass's lie in the tails of its bands. No energy has vibrations or temperature.", "known_errors": "Against 10 measured levels of dangling bonds at Si and SiC under SiO₂, HSE06 was 0.58 eV off on average (28% of the gap). That failed our check, as it did no better between like cases than predicting no change. On Si its +1/0 levels were on average 0.31 eV too low (28%), and its 0/−1 levels 0.13 eV too high (12%). On SiC those of a C adatom over a second-layer C, which may not be the measured centre, were 2.01 eV too high (62%). Against 46 measured levels of main-group defects in bulk crystals, placed in the middle of such stacks' channels, HSE06 gave a value for 43, and was 0.13 eV off on average (7% of the gap). That missed our marks, but beat predicting no change between like cases. Against 24 measured levels of transition metals placed likewise, HSE06 was 0.18 eV off on average (13% of the gap). That passed our check. Against 9 measured levels in insulators, which are less surely assigned, HSE06 gave a value for 7, and was 0.54 eV off on average (8% of the insulator's calculated gap), mostly too low. That missed our marks, but beat predicting no change between like cases. Against 36 measured valence offsets at insulators, HSE06 was 0.73 eV off on average (36% of their size), mostly too low. That missed our marks, but beat predicting no change between like cases. HSE06's isotropic hyperfine couplings were a median of 22% from 9 measured ones. That missed our marks, but beat predicting no change between like cases. This stack's HSE06 barrier for electrons from the valence edge of InP into amorphous Al₂O₃, as a mean over its interfaces, is 0.16 eV (4%) over the median of 2 laboratories' measurements, which span 0.6 eV. A 4×4 k-mesh moved r²SCAN's formation energies of seven defects by up to 0.03 eV (about 1%) in a stack on Si that is 12 Å wide, and a Si vacancy's by 0.18 eV (about 5%) in one of 11 Å. The search for forms had one round unless the method says two, and it can miss a lower one, above all in a glass. After one round, a harder search put some charge over 0.1 eV lower in r²SCAN in 18 of 70 random defects, by 0.55 eV on average (19% of those formation energies) and up to 1.3. After two, a third round did so in 8 of 50 others, by 0.47 eV on average (23% of those formation energies) and up to 1.0. A state with fewer than two unpaired electrons had our DFT code's light search for lower electronic states, and its standard one lowered none of 180 such states. In 139 defects, VASP's r²SCAN levels on the same structures differed by 0.02 eV on average (0.8% of the first layer's HSE06 gap).", "notes": ["In HSE06's charge −2 the stack has rebonded well beyond the defect, and an atom over 5 Å away has moved by over 1 Å. Its energy and levels include that rearrangement.", "A cell of twice the area moves HSE06's energy of charge −2 by +0.26 eV, so the values aren't converged to better than that.", "The defect may have further levels in its own layer's wider gap, since a charge whose orbital lies in the bands of InP can't be kept on it here.", "At a level outside the gap of InP, one of the two charges would in time give its carrier to those bands. It stays at the defect here, since this thin cell's gap is wider or its own atoms hold it."], "conventions": "Edges, levels and orbitals count from each functional's own valence edge of InP, where that layer comes nearest to the defect. A formation energy has the Fermi level there, and exchanges atoms with O₂ molecules. Atoms keep their numbers in the clean stack. The near atoms' places count from the defect's centre, with z across the layers. Each is at its periodic image nearest that, so a bond may cross the cell's edge. An IAO charge is an atom's charge in our DFT code's intrinsic atomic orbitals. A distortion includes any shift of whole layers against each other, which so small a cell can exaggerate.", "band_edges_eV": {"HSE06": {"InP": {"valence": 0.0, "conduction": 1.32}, "amorphous Al₂O₃": {"valence": -1.45, "conduction": 3.99}}, "HISS": {"InP": {"valence": 0.0, "conduction": 1.7}, "amorphous Al₂O₃": {"valence": -1.9, "conduction": 4.6}}, "TASK": {"InP": {"valence": 0.0, "conduction": 1.78}, "amorphous Al₂O₃": {"valence": -0.97, "conduction": 5.15}}, "r²SCAN": {"InP": {"valence": 0.0, "conduction": 1.0}, "amorphous Al₂O₃": {"valence": -0.89, "conduction": 3.48}}, "G₀W₀ from HSE06, in the bulk crystal, on HSE06's scale, with no like correction to the defect's levels": {"known_error": "G₀W₀'s edges aren't shown to be better than the hybrids'. It has no vertex terms or vibrations, its gap of Si is 1.41 eV, or 26% over the 1.12 measured at room temperature, and a start from r²SCAN made seven crystals' gaps 6 to 15% narrower.", "InP": {"valence": -0.57, "conduction": 0.9}}}, "lowest held charges as the Fermi level rises through the gap of InP": {"HSE06": ["−2"], "HISS": ["−2"], "TASK": ["−2"], "r²SCAN": ["−2"]}, "charge_transition_levels": [{"charges": "0/−2", "eV": {"HSE06": -0.18, "HISS": -0.03, "TASK": -0.77, "r²SCAN": -0.57}, "against InP": {"under the valence edge": ["HSE06", "HISS", "TASK", "r²SCAN"]}, "in_HSE06": {"both_charges_can_be_the_lowest": true, "mass_weighted_distortion_angstrom_root_u": 17.8, "note": "The two charges differ in their bonds, so the distortion and any relaxation energy include that rebonding, which may have a barrier.", "from the edges of InP, eV": {"over_valence": -0.18, "under_conduction": 1.51}, "from the edges of amorphous Al₂O₃, eV": {"over_valence": 1.27, "under_conduction": 4.17}, "eV in a cell of twice the area": -0.05}}], "charge_states": [{"charge": "0", "formation_energy_eV": {"HSE06": 1.04, "HISS": 1.0, "r²SCAN": 0.95}, "in_HSE06": {"net_spin_moment_mu_B": 0, "atoms": [{"atom": "O263", "bonds_angstrom": {"O230": 1.446, "Al138": 1.907, "Al199": 2.132}, "bond_angles_degrees": [100.6, 106.6, 132.3], "iao_charge": -0.43}, {"atom": "Al138", "bonds_angstrom": {"O217": 1.741, "O149": 1.776, "O139": 1.839, "O263": 1.907, "O167": 1.976}, "iao_charge": 1.32, "iao_charge_in_the_clean_stack": 1.33}, {"atom": "O230", "bonds_angstrom": {"O263": 1.446, "Al195": 1.769, "Al222": 1.928}, "bond_angles_degrees": [104.3, 110.7, 132.1], "iao_charge": -0.45, "iao_charge_in_the_clean_stack": -0.9}], "new_bonds_angstrom": {"Al138–O263": 1.91, "Al199–O263": 2.13, "Al222–O228": 2.05, "O230–O263": 1.45}, "broken_bonds_angstrom": {"Al138–O230": 2.6}, "largest_move_of_a_host_atom_angstrom": {"within 5 Å": 0.74, "beyond": 0.23}, "included_correction_for_periodic_images_eV": 0.0, "near_atoms_angstrom": {"O263": [0.0, 0.0, 0.0], "O230": [1.27, -0.21, 0.65], "Al138": [0.58, 0.67, -1.69], "Al199": [-1.32, 0.78, 1.48], "Al195": [2.16, 1.3, 0.39], "O212": [-2.47, 0.75, 0.06], "O217": [-1.07, 0.79, -2.23], "O198": [-0.46, -0.46, 2.52], "O139": [1.23, 2.16, -0.83], "Al222": [1.07, -1.33, 2.2], "Al245": [-2.4, -0.15, -1.49], "O149": [2.01, -0.24, -2.19], "O243": [-0.51, 2.44, 1.68], "O255": [1.18, -2.77, 1.13], "O211": [-2.03, -1.62, -2.52], "O164": [3.64, 0.7, -0.29], "O185": [2.64, 2.07, 1.84], "O167": [0.99, 1.73, -3.31]}}, "change of HSE06's formation energy in a cell of twice the area, eV": 0.01, "higher_forms_without_the_electronic_search": {"HSE06": [{"eV_higher": 0.11, "net_spin_moment_mu_B": 0, "new_bonds_angstrom": {"In6–O165": 2.3, "Al138–O263": 1.86, "O139–Al244": 1.77, "O158–Al195": 1.83, "Al195–O215": 2.02, "Al199–O263": 2.13, "Al222–O228": 1.91, "O230–O263": 1.43}, "broken_bonds_angstrom": {"Al138–O230": 2.66, "O139–Al195": 3.51, "O158–Al242": 3.04, "O205–Al244": 3.07}}], "r²SCAN": [{"eV_higher": 0.13, "net_spin_moment_mu_B": 0, "new_bonds_angstrom": {"In6–O165": 2.3, "Al138–O263": 1.86, "O139–Al244": 1.77, "O158–Al195": 1.84, "Al195–O215": 2.01, "Al199–O263": 2.11, "Al222–O228": 1.92, "O230–O263": 1.46}, "broken_bonds_angstrom": {"Al138–O230": 2.65, "O139–Al195": 3.49, "O158–Al242": 3.05, "O205–Al244": 3.07}}, {"eV_higher": 0.18, "net_spin_moment_mu_B": 0, "new_bonds_angstrom": {"Al166–O263": 2.02, "O198–O263": 1.5, "Al245–O263": 2.25}, "broken_bonds_angstrom": {"Al190–O198": 3.07}}, {"eV_higher": 0.75, "net_spin_moment_mu_B": 0, "new_bonds_angstrom": {"Al208–O263": 2.03, "Al218–O263": 1.92, "Al222–O263": 1.8, "O255–O263": 1.53}, "broken_bonds_angstrom": {"Al208–O255": 3.06, "Al222–O255": 2.48}}, {"eV_higher": 1.31, "net_spin_moment_mu_B": 0, "new_bonds_angstrom": {"Al208–O263": 1.89, "Al222–O263": 1.85, "O255–O263": 1.49}, "broken_bonds_angstrom": {"Al208–O255": 3.01}}]}}, {"charge": "−2", "formation_energy_eV": {"HSE06": 0.68, "HISS": 0.95, "r²SCAN": -0.18}, "in_HSE06": {"net_spin_moment_mu_B": 0, "atoms": [{"atom": "O263", "bonds_angstrom": {"Al222": 1.734, "Al166": 1.847, "Al245": 1.929}, "bond_angles_degrees": [110.7, 117.2, 129.4], "iao_charge": -0.91}, {"atom": "O132", "bonds_angstrom": {"Al218": 1.753, "Al154": 1.768, "Al244": 2.006}, "bond_angles_degrees": [88.7, 121.9, 127.4], "iao_charge": -0.89, "iao_charge_in_the_clean_stack": -0.89}, {"atom": "Al152", "bonds_angstrom": {"O189": 1.772, "O160": 1.803, "O131": 1.864, "O229": 1.922, "O204": 2.015}, "iao_charge": 1.3, "iao_charge_in_the_clean_stack": 1.33}, {"atom": "O189", "bonds_angstrom": {"Al152": 1.772, "Al174": 1.788, "Al170": 1.892}, "bond_angles_degrees": [97.6, 99.4, 127.2], "iao_charge": -0.91, "iao_charge_in_the_clean_stack": -0.9}, {"atom": "Al208", "bonds_angstrom": {"O250": 1.76, "O240": 1.779, "O255": 1.789, "O204": 1.807}, "bond_angles_degrees": [96.6, 97.9, 107.1, 113.4, 119.0, 121.1], "iao_charge": 1.35, "iao_charge_in_the_clean_stack": 1.31}, {"atom": "O204", "bonds_angstrom": {"Al237": 1.772, "Al208": 1.807, "Al152": 2.015}, "bond_angles_degrees": [115.2, 120.0, 122.0], "iao_charge": -0.89, "iao_charge_in_the_clean_stack": -0.88}, {"atom": "Al247", "bonds_angstrom": {"O186": 1.751, "O232": 1.787, "O239": 1.819, "O259": 1.881}, "bond_angles_degrees": [92.7, 96.2, 112.3, 116.5, 119.6, 120.9], "iao_charge": 1.37, "iao_charge_in_the_clean_stack": 1.33}, {"atom": "O215", "bonds_angstrom": {"Al242": 1.762, "Al190": 1.825, "Al220": 1.948}, "bond_angles_degrees": [96.1, 97.9, 136.5], "iao_charge": -0.91, "iao_charge_in_the_clean_stack": -0.89}], "new_bonds_angstrom": {"O132–Al244": 2.01, "Al152–O204": 2.02, "Al166–O263": 1.85, "Al170–O189": 1.89, "O215–Al220": 1.95, "Al222–O263": 1.73, "Al245–O263": 1.93}, "broken_bonds_angstrom": {"O132–Al152": 2.48, "O189–Al208": 2.6, "O204–Al247": 3.41, "O215–Al222": 3.38}, "largest_move_of_a_host_atom_angstrom": {"within 5 Å": 1.05, "beyond": 1.12}, "included_correction_for_periodic_images_eV": 0.23, "near_atoms_angstrom": {"O230": [0.99, -0.15, 0.0], "Al222": [0.1, -1.27, 0.98], "Al138": [0.79, 0.54, -1.7], "O263": [-1.34, -1.57, 0.06], "O198": [-0.41, -0.18, 2.27], "O217": [-0.91, 0.55, -2.11], "Al195": [2.11, 1.14, 0.38], "Al199": [-1.46, 1.14, 1.6], "O212": [-2.39, 0.92, 0.11], "Al245": [-2.24, -0.42, -1.2], "O139": [1.36, 2.11, -0.87], "O255": [1.06, -2.77, 1.07], "O243": [-0.59, 2.71, 1.68], "O149": [2.15, -0.38, -2.41], "O164": [3.62, 0.55, -0.3], "O185": [2.57, 1.97, 1.81], "O211": [-2.11, -1.7, -2.59], "Al166": [-2.48, -2.89, 0.67], "O215": [1.96, -0.16, 3.58], "Al190": [0.21, 0.01, 4.08], "O250": [3.26, -2.39, -0.7], "Al208": [2.79, -3.15, 0.81], "Al244": [-0.13, 4.36, 0.94], "Al218": [0.19, -4.18, 1.68], "Al242": [3.3, 0.93, 3.23], "O160": [1.64, 4.37, 0.94], "O240": [3.4, -2.56, 2.37], "O189": [1.99, -4.71, -1.12], "Al174": [3.21, -3.72, -1.98], "O229": [1.8, 4.83, -1.86], "O132": [0.01, -5.49, 0.53], "O186": [-3.75, -3.71, 1.79], "Al154": [-1.41, -5.65, -0.5], "O204": [3.19, -4.89, 1.08], "Al220": [2.66, -0.83, 5.27], "Al152": [2.28, 5.63, -0.18], "O131": [3.88, 4.68, -0.03], "Al170": [1.16, -5.47, -2.64], "O239": [5.7, -2.9, 0.89], "Al247": [-5.25, -4.45, 1.28], "Al237": [3.87, -5.48, 2.6], "O259": [-5.25, -5.87, 0.05], "O232": [5.7, -5.41, 2.51]}}, "change of HSE06's formation energy in a cell of twice the area, eV": 0.26, "higher_forms_without_the_electronic_search": {"r²SCAN": [{"eV_higher": 0.58, "net_spin_moment_mu_B": 0, "new_bonds_angstrom": {"In6–O165": 2.38, "O146–Al245": 2.11, "Al166–O263": 1.88, "O215–Al220": 1.94, "Al222–O263": 1.75, "Al245–O263": 1.94}, "broken_bonds_angstrom": {"O215–Al222": 3.46}}, {"eV_higher": 0.81, "net_spin_moment_mu_B": 0, "new_bonds_angstrom": {"In8–O175": 2.37, "Al138–O263": 1.75, "O139–Al244": 1.81, "O165–Al213": 2.2, "Al220–O228": 1.98, "Al245–O263": 1.85}, "broken_bonds_angstrom": {"Al138–O139": 3.1, "Al138–O167": 3.21, "O205–Al244": 2.94}}, {"eV_higher": 1.26, "net_spin_moment_mu_B": 0, "new_bonds_angstrom": {"In6–O165": 2.37, "Al138–O263": 1.94, "O215–Al220": 1.93, "Al222–O263": 1.77, "Al245–O263": 1.85}, "broken_bonds_angstrom": {"Al138–O167": 2.89, "O215–Al222": 3.37}}]}}], "to_add_to_HSE06's_formation_energies_eV": {"with O from amorphous Al₂O₃ that is in equilibrium with the element Al": 5.0}, "charges_tried_and_not_held": {"HSE06": {"−1": "a hole lay in the stack's own filled states, wholly or in part"}, "r²SCAN": {"−1": "a hole lay in the stack's own filled states, wholly or in part"}}, "agreement_of_the_functionals": {"formation_energies_of_one_sign": "1 of 2"}, "run_times": ["r²SCAN relaxation in our DFT code (262 atoms): 101 s on 16 vCPUs (AMD EPYC).", "search of the defect's forms with the learned potential PET-MAD, 2 runs (263 atoms): 347 to 525 s each on 16 vCPUs (AMD EPYC, Intel Xeon).", "r²SCAN single point with a search for lower states in our DFT code (262 atoms): 168 s on 16 vCPUs (AMD EPYC).", "r²SCAN rough single points on the proposed forms in our DFT code, 8 runs (263 atoms): 86 to 303 s each on 16 vCPUs (AMD EPYC 9755, Intel Xeon 6975P-C).", "r²SCAN relaxation in our DFT code, 16 runs (262 to 263 atoms): 12 to 30 s each on one H100.", "relaxations with a learned potential, and not DFT, 4 runs (263 atoms): 11 to 19 s each on one shared H100.", "r²SCAN single point with a search for lower states in our DFT code, 3 runs (263 atoms): 14 to 21 s each on one H100.", "HSE06 relaxation in our DFT code (262 atoms): 233 s on 32 vCPUs (AMD EPYC).", "HSE06 single point with a search for lower states in our DFT code (262 atoms): 54 s on one H200.", "HSE06 relaxation in our DFT code, 6 runs (263 to 525 atoms): 18 to 82 s each on one H100.", "HSE06 single point with a search for lower states in our DFT code, 2 runs (263 atoms): 48 to 63 s each on one H100.", "HISS single point with a search for lower states in our DFT code, 2 runs (263 atoms): 62 to 72 s each on one H100.", "HISS single point with a search for lower states in our DFT code (262 atoms): 61 s on one H200.", "TASK single point with a search for lower states in our DFT code, 2 runs (263 atoms): 14 to 18 s each on one H100.", "TASK single point with a search for lower states in our DFT code (262 atoms): 163 s on 16 vCPUs (AMD EPYC).", "HSE06 relaxation in our DFT code (524 atoms): 54 s on one H200."]}